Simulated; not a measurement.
{"formula": "MgTi2O5", "space_group": "Cmcm", "property": "point defect", "of": {"defect": "Nb on Ti's site"}, "method": {"name": "r²SCAN supercell at one k-point, searched from several starting structures in PBEsol, relaxed in VASP, given its energies by single points in our DFT code, corrected for its size, and set against HSE06's band edges", "program": "VASP 6.6.1 for the supercells' structures, with our DFT code for their energies, our DFT code for the band edges and the permittivity, and pydefect 0.10.1 for the correction", "known_error": "Twenty donors' levels were 0.15 eV from measured ones on average, but the seven deeper than 0.1 eV were 0.4 off and the worst 1.4; formation energies were 0.5 eV off for Schottky and Frenkel pairs, nearly all in halides, and a like calculation of neutral oxygen vacancies was 0.8 eV off. All those tests but the oxygen vacancies' had VASP's energies for the supercells, and not our DFT code's. The cells weren't relaxed again in our DFT code, which would usually change the energies only slightly. A capture's relaxation and emission peak are more sensitive to that."}, "notes": ["Charges from +1 to −1 were calculated, in a supercell of 80 atoms whose images lie 9.7 Å apart. There, at one mean-value k-point, away from Γ, VASP relaxed eight defect structures with PBEsol, and then, with r²SCAN, the best at each charge that the defect held. A relaxation stops, often at its first step in the second functional, once it is predicted to gain under 4 meV more in the first or 8 meV in the second, and that gain is counted. One that runs out of steps may have up to 50 meV left. The size correction (after Kumagai and Oba) uses a static permittivity of 19 to 27 by axis.", "Where Nb has a partly filled d or f shell, its levels are less sure, since r²SCAN misplaces such a shell.", "Only the nearest neighbours are listed, so longer bonds may be left out. In such a compound of Ti, HSE06's gap may be too wide as well as too narrow, and the levels' depths err with it. The edges' error also passes into the formation energies of charged states, and of those with a shallow or localised carrier.", "The remaining notes are on the crystal's structure and ground state.", "In a wide-gap oxide of Ti, V, Nb, Ta, Mo or W, the gap in r²SCAN is typically 0 to 15% below the measured edge of absorption, by our tests."], "values": {"host_band_gap_eV": 4.48, "stable_charges": [1, 0], "further_charges_may_be_stable": true, "transition_levels": [{"charges": "+1/0", "above_valence_band_eV": 4.09, "below_conduction_band_eV": 0.39, "kind": "electron localised at the defect"}], "formation_energy_with_fermi_level_at_valence_band_top_eV": {"+1": -3.64, "0": 0.46}, "formation_energy_with_fermi_level_in_mid_gap_eV": -1.39, "growth_for_these_energies": {"favours_the_defect": "most", "chemical_potentials_from_elements_at_0_K_eV": {"Nb": -0.94, "Ti": -2.46}, "in_equilibrium_with": ["solid MgTiO₃ from the Materials Project", "solid MgNb₂O₆ from the Materials Project", "solid TiNb₃O₆ from the Materials Project"]}, "unpaired_electrons": {"+1": 0, "0": 1}, "capture_of_a_carrier": {"charge_before": 0, "captures": "hole", "zero_phonon_line_eV": 4.1, "relaxation_energy_eV": 0.52, "mean_phonon_energy_meV": 81, "huang_rhys_factor": 6.5, "classical_barrier_to_nonradiative_capture_eV": 6.12, "emission_peak_if_radiative_eV": 3.57, "emission_width_at_300_K_eV": 0.51}}, "structure": {"cell": {"a": 3.729, "b": 9.725, "c": 10.015}, "sites": [["Mg", "4c", 0, 0.196, 0.25], ["Ti", "8f", 0, 0.1328, 0.5672], ["O", "4c", 0, 0.7832, 0.25], ["O", "8f", 0, 0.0465, 0.113], ["O", "8f", 0, 0.3137, 0.0623]], "relaxed_in": "r²SCAN", "starting_structure": "a calculated one from the Materials Project"}, "ground_state": {"method": "r²SCAN", "program": "our DFT code", "energy_above_hull_meV_per_atom": 0, "magnetic_order": "none"}, "notes_on_the_results": {"notes": ["Aligned by the mean electrostatic potential, HSE06's valence-band top lies 0.66 eV below r²SCAN's, and its conduction-band bottom 0.58 eV above r²SCAN's, whose gap is 3.24 eV with the supercell's settings. Unless it is said below, a deep level stays put while those edges move, so its depth changes by that edge's shift.", "The formation energies and levels are from single points in our DFT code with r²SCAN, at the same k-point, on the structures that VASP relaxed: the perfect cell's and the defect's at a charge of +1, and also as the trapped electron distorts it. The elements' energies are our DFT code's too, as the chemical potentials are. The structures, the spins, the orbitals that decide which states count and the relaxation that follows a capture are VASP's. So are r²SCAN's own gap and band edges above, and the energy by which the perfect crystal traps a carrier, which therefore compares only roughly with the energies here.", "At the level (+1/0) the electron is localised on and around one Ti (one with 6 O neighbours). Its energy is taken from the orbital that it fills, in the distorted cell with that orbital empty, since r²SCAN would spread it out, and moves with the conduction-band bottom from r²SCAN to HSE06. It isn't known whether the defect can turn negative, since no starting structure put a second electron into the first one's distortion.", "At a charge of +1, it has 6 O at 1.87 to 2.17 Å, where Ti had 6 O at 1.80 to 2.19 Å. At a charge of 0 the defect has the localised electron. 42% of its orbital is on one Ti, with 18% on one Nb and 14% in all on two more Ti nearby. The first Ti's 6 bonds to O, of 1.84 to 2.14 Å, change by between −0.02 and +0.07 Å.", "At a charge of 0 the defect can capture a hole from the valence-band top, which frees 4.10 eV. The atoms then move, by 0.7 amu^½ Å in mass-weighted distance, and give 0.52 eV to phonons, so the emission peaks at 3.57 eV. Of that relaxation, 0.32 eV is the correction for the cell's size, mostly for the ions' polarisation beyond it. The motion and its forces are only those within the cell. By the forces that set off that motion, the phonons' mean energy is 81 meV, and so the Huang–Rhys factor is 6.5. That makes the band 0.48 eV wide at half its height in the cold, and 0.51 eV at 300 K. The two states' parabolas cross 6.1 eV up, which is the classical barrier to capture without light. Any error in HSE06's gap passes into these energies. Stiff modes rule the phonons' mean energy, so the Huang–Rhys factor is a lower bound. The hole is taken from its band's edge, though by this method it first traps itself in this crystal, by 0.59 eV, which would lower the zero-phonon line by as much. In our tests in GaN, this method's emission peaks were 0.15 to 0.9 eV too low.", "By this method an electron also traps itself in the perfect crystal, by 0.24 eV, so no more than the rest of its depth binds it to the defect.", "O₂ is taken as no richer than at 1000 K and 1 bar, and all else is at 0 K. With the Fermi level less than 3.64 eV above the valence-band top its energy is below zero, so it would form until it had pushed the Fermi level back."]}, "run_times": {"this_property": ["Our DFT code, r²SCAN single point, 4 runs: from 5 s (16 atoms, 48 k-points) to 56 s (80 atoms, 1 k-point, charged cell) on 4 vCPUs, summing to 2.1 min.", "Our DFT code, HSE06 single point with band energies (16 atoms, 30 k-points, bands at 3 k-points): 40 s on 16 vCPUs (AMD EPYC).", "Our DFT code, r²SCAN single point with band energies, 2 runs (16 atoms, 108 k-points): 7 s (bands at 4 k-points) and 12 s (bands at 15 k-points) on 4 vCPUs.", "Our DFT code, r²SCAN DFPT Γ-point phonons, permittivity and Born charges with their ground state (16 atoms, 48 k-points, further k-points of its own for the field's response): 28 s on 16 vCPUs (AMD EPYC).", "pydefect, finite-size charge corrections, 15 runs: 2 to 4 s each on 4 vCPUs (AMD EPYC), summing to 43 s.", "Its runs, timed or not, include those on the perfect crystal, and any on an element, but not those behind its hull of competing phases."]}}